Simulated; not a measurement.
{"formula": "TiSb3(PO4)6", "space_group": "R3", "property": "magnetic ground state among collinear orders", "method": {"name": "r²SCAN+U (U = 1.4 eV on Ti)", "program": "dft", "known_error": "On oxides and halides with a U in our tests, it told rightly whether a magnet has a net moment or is an antiferromagnet in 158 of 184, missed measured ordered moments by 0.3 μB on average, and gave an order to 10 of 11 that really have none. Its competing phases and elements may have used any of our builds. Put on one zero, their energies agreed within 0.13 meV per atom in nine of ten, but about one magnetic run in fifty ended in another state."}, "notes": ["The moments are spins alone, and a site's is that within a sphere whose radius is about 0.4 of its atom's shortest bond.", "A label such as Sb3 counts that element's sites, in the structure's order.", "The values with spin–orbit coupling rest on a further run, with no atom moved and the spins started along c. All the others leave it out."], "caution": "Some of these results are doubtful; see the notes after them.", "structure": {"cell": {"a": 8.339, "c": 22.813}, "sites": [["Ti", "3a", 0, 0, 0.0012], ["Sb", "3a", 0, 0, 0.2055], ["Sb", "3a", 0, 0, 0.5085], ["Sb", "3a", 0, 0, 0.7164], ["P", "9b", 0.0073, 0.2916, 0.1084], ["P", "9b", 0.0007, 0.7107, 0.607], ["O", "9b", -0.0446, 0.1735, 0.7713], ["O", "9b", 0.0162, 0.2001, 0.052], ["O", "9b", 0.0732, 0.8563, 0.2543], ["O", "9b", 0.0838, 0.8623, 0.5584], ["O", "9b", 0.1887, 0.4448, 0.8246], ["O", "9b", 0.1529, 0.7053, 0.3299], ["O", "9b", 0.1396, 0.6471, 0.6172], ["O", "9b", 0.2067, 0.4445, 0.1255]], "relaxed_in": "r²SCAN+U (U = 1.4 eV on Ti)", "starting_structure": "a calculated one from the Materials Project"}, "values": {"magnetic_order": "antiferromagnetic", "kind_of_order_is_decided_in_this_method": false, "net_moment_μB_per_formula_unit": 0.0, "site_moments_μB": {"Sb3": [0.19, -0.19], "O1": [0.08, -0.08], "O6": [0.06, -0.06]}, "with_spin_orbit": {"sizes_of_spin_moments_μB": {"Sb": {"from": 0.0, "to": 0.19}}}, "without_it_on_the_same_k_points": {"sizes_of_spin_moments_μB": {"Sb": {"from": 0.0, "to": 0.19}}}, "list_of_orders": [{"order": "the ground state's order (spins opposed in 2/3 of the Sb3–Sb3 pairs at 8.34 Å and 2/3 at 9.00 Å)", "energy_meV_per_magnetic_atom": -5.5}, {"order": "spins opposed in 2/3 of the Sb3–Sb3 pairs at 8.34 Å and 1/3 at 9.00 Å", "energy_meV_per_magnetic_atom": -5.1}, {"order": "spins opposed in none of the Sb3–Sb3 pairs at 8.34 Å and all at 9.00 Å", "energy_meV_per_magnetic_atom": -2.1}, {"order": "parallel spins", "energy_meV_per_magnetic_atom": 0}]}, "ground_state": {"method": "r²SCAN+U", "program": "dft", "energy_above_hull_meV_per_atom": 20}, "notes_on_the_results": {"notes": ["A second start reached a lower form with another magnetic state, so the kind of order isn't decided.", "By their coarse meshes of k-points, the list's energies can be several meV off.", "The crystal's relaxation moved far from the starting structure.", "Started from a learned potential's guess instead, DFT relaxes the crystal into another form, with space group R3 and 13.22 Å³ per atom, which is 4 meV per atom lower. That form is ferromagnetic, with moments of up to 0.70 μB within atomic spheres.", "Spins are opposed in 2/3 of the Sb3–Sb3 pairs at 8.34 Å and in 2/3 at 9.00 Å. The spins form alternating (012) layers, 6.1 Å apart. With its spins parallel, the net moment is 1.00 μB per formula unit, which counts the spin outside the spheres too.", "This is the lowest state found from five collinear starts. The list's distances and energies, per magnetic atom, are from rougher runs with fewer k-points, on the structure relaxed from parallel spins. With the full k-points, and relaxed only where that promised a gain, this state lies 5.6 meV per magnetic atom below parallel spins. Relaxing this order promised next to no gain, so its structure is the one to which the parallel start relaxed. The list leaves out the state without moments, which lies at +110. The atoms that count as magnetic here are 1/3 of the Sb.", "Where a spin is spread over several atoms, as here, the gap in r²SCAN+U was mostly from a tenth to nearly all of HSE06's in our tests."]}}